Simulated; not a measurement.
{"formula": "Sr5N2S2", "space_group": "C2/m", "property": "infrared spectrum", "method": {"name": "r²SCAN+rVV10, from the harmonic vibrations at Γ and the Born charges, with the response to a field in r²SCAN", "program": "dft", "known_error": "In our tests of r²SCAN on 200 measured infrared and Raman lines of 41 crystals, half of the frequencies were within 1.6% and nine in ten within 7%, soft ones worst, but no intensity was compared with a measurement."}, "notes": ["By symmetry, the optical modes are 8Ag + 4Bg, seen in Raman spectra alone; and 4Au + 8Bu, seen in infrared spectra alone.", "Only a few kinds of bond are examined in naming a mode's motion, so it may also stretch others.", "The lines are at their harmonic, transverse frequencies. Stability away from Γ wasn't calculated. Intensities are areas, averaged over directions and for a mole of the formula as it's written. A relative one has the largest as 100, and is null where symmetry forbids the line. Brackets give the direction of the field that is absorbed. Only the main shares of the kinetic energy are given."], "caution": "Some of these results are doubtful; see the notes after them.", "values": {"infrared_active_lines": 12, "strongest_line_cm-1": 325, "its_intensity_km_per_mol": 1442, "total_intensity_km_per_mol": 5921, "highest_polar_longitudinal_frequency_cm-1": 430, "lines": [{"frequency_cm-1": 69, "symmetry": "Bu (⊥ b)", "relative_intensity": 9, "raman_active": false, "kinetic_energy": "Sr 94%"}, {"frequency_cm-1": 88, "symmetry": "Bg", "relative_intensity": null, "raman_active": true, "kinetic_energy": "Sr 93%"}, {"frequency_cm-1": 96, "symmetry": "Ag", "relative_intensity": null, "raman_active": true, "kinetic_energy": "Sr 96%"}, {"frequency_cm-1": 101, "symmetry": "Bu (⊥ b)", "relative_intensity": 1, "raman_active": false, "kinetic_energy": "Sr 98%"}, {"frequency_cm-1": 105, "symmetry": "Au (∥ b)", "relative_intensity": 1, "raman_active": false, "kinetic_energy": "Sr 100%"}, {"frequency_cm-1": 120, "symmetry": "Ag", "relative_intensity": null, "raman_active": true, "kinetic_energy": "Sr 95%"}, {"frequency_cm-1": 133, "symmetry": "Bu (⊥ b)", "relative_intensity": 4, "raman_active": false, "kinetic_energy": "Sr 98%"}, {"frequency_cm-1": 138, "symmetry": "Au (∥ b)", "relative_intensity": 0, "raman_active": false, "kinetic_energy": "Sr 90%"}, {"frequency_cm-1": 139, "symmetry": "Ag", "relative_intensity": null, "raman_active": true, "kinetic_energy": "Sr 89%"}, {"frequency_cm-1": 162, "symmetry": "Bg", "relative_intensity": null, "raman_active": true, "kinetic_energy": "Sr 94%"}, {"frequency_cm-1": 163, "symmetry": "Bu (⊥ b)", "relative_intensity": 35, "raman_active": false, "kinetic_energy": "S 75%, Sr 17%"}, {"frequency_cm-1": 177, "symmetry": "Ag", "relative_intensity": null, "raman_active": true, "kinetic_energy": "Sr 89%"}, {"frequency_cm-1": 187, "symmetry": "Ag", "relative_intensity": null, "raman_active": true, "kinetic_energy": "S 82%, Sr 17%"}, {"frequency_cm-1": 188, "symmetry": "Bu (⊥ b)", "relative_intensity": 8, "raman_active": false, "kinetic_energy": "Sr 90%"}, {"frequency_cm-1": 199, "symmetry": "Au (∥ b)", "relative_intensity": 34, "raman_active": false, "kinetic_energy": "S 80%, Sr 20%"}, {"frequency_cm-1": 202, "symmetry": "Bu (⊥ b)", "relative_intensity": 83, "raman_active": false, "kinetic_energy": "S 61%, Sr 24%"}, {"frequency_cm-1": 204, "symmetry": "Bg", "relative_intensity": null, "raman_active": true, "kinetic_energy": "S 92%"}, {"frequency_cm-1": 247, "symmetry": "Ag", "relative_intensity": null, "raman_active": true, "kinetic_energy": "S 84%"}, {"frequency_cm-1": 267, "symmetry": "Bu (⊥ b)", "relative_intensity": 55, "raman_active": false, "kinetic_energy": "N 73%, S 22%", "motion": "stretches Sr–N"}, {"frequency_cm-1": 297, "symmetry": "Ag", "relative_intensity": null, "raman_active": true, "kinetic_energy": "N 92%", "motion": "stretches Sr–N"}, {"frequency_cm-1": 324, "symmetry": "Bg", "relative_intensity": null, "raman_active": true, "kinetic_energy": "N 94%", "motion": "stretches Sr–N"}, {"frequency_cm-1": 325, "symmetry": "Au (∥ b)", "relative_intensity": 100, "raman_active": false, "kinetic_energy": "N 92%", "motion": "stretches Sr–N"}, {"frequency_cm-1": 345, "symmetry": "Bu (⊥ b)", "relative_intensity": 80, "raman_active": false, "kinetic_energy": "N 87%", "motion": "stretches Sr–N"}, {"frequency_cm-1": 386, "symmetry": "Ag", "relative_intensity": null, "raman_active": true, "kinetic_energy": "N 95%", "motion": "stretches Sr–N"}]}, "structure": {"cell": {"a": 13.908, "b": 4.908, "c": 8.007, "beta": 125.07}, "sites": [["Sr", "2a", 0, 0, 0], ["Sr", "4i", 0.1209, 0, 0.7383], ["Sr", "4i", 0.3529, 0, 0.6222], ["N", "4i", 0.1115, 0, 0.4177], ["S", "4i", 0.3787, 0, 0.0332]], "relaxed_in": "r²SCAN+rVV10", "starting_structure": "a calculated one from the Alexandria database"}, "ground_state": {"method": "r²SCAN+rVV10", "program": "dft", "energy_above_hull_meV_per_atom": 65, "magnetic_order": "none"}, "notes_on_the_results": {"notes": ["The second strongest line, at 202 cm⁻¹, is 83% as strong as the strongest, so a small error could make them change places.", "The Born charges, as means over directions and each element's atoms, are 2.18 for Sr, −3.14 for N and −2.31 for S. A line's dipole needn't follow from the mean Born charges, since their principal values run from 1.67 to 2.91 for Sr.", "The remaining notes are on the crystal's structure and ground state.", "At its size, the gap in r²SCAN+rVV10 is typically 20 to 40% too narrow, by our tests, and can be under half the real one."]}, "run_times": {"this_property": ["r²SCAN+rVV10 finite-difference Γ-point phonons with their ground state (9 atoms, 108 k-points): 76 s on 16 vCPUs (Intel Xeon).", "r²SCAN DFPT permittivity and Born charges with their ground state (9 atoms, 108 k-points, further k-points of its own for the field's response): 46 s on 16 vCPUs (Intel Xeon).", "Together these used 33 vCPU-minutes."]}}